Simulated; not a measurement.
{"formula": "SiO2", "space_group": "C222", "property": "electric field gradients and quadrupole couplings", "method": {"name": "r²SCAN", "program": "dft", "known_error": "In our tests on 74 crystals, 83 quadrupole couplings of various elements lay typically 10% from the measured ones, and within 25% four times in five, though small ones can be far off."}, "notes": ["The gradients are for atoms at rest. Vzz is the tensor's principal value of largest size. A coupling is the size of eQVzz/h, for the isotope's tabulated quadrupole moment Q (Stone, IAEA, INDC(NDS)-0833, 2021). A site's number counts its element's sites in the structure's order.", "The remaining notes are on the crystal's structure and ground state.", "The gap in r²SCAN is typically 20 to 30% too narrow, by our tests."], "caution": "The crystal's structure or ground state is in some doubt; see the notes after the results.", "values": {"sites": {"Si1": {"Vzz_1e21_V_per_m2": 0.7, "asymmetry": 0.46}, "Si2": {"Vzz_1e21_V_per_m2": 0.92, "asymmetry": 0.49}, "Si3": {"Vzz_1e21_V_per_m2": -0.67, "asymmetry": 0.42}, "Si4": {"Vzz_1e21_V_per_m2": 0.82, "asymmetry": 0.43}, "O1": {"Vzz_1e21_V_per_m2": 9.53, "asymmetry": 0.11, "Vzz_axis": "at 15° to its shortest bond (to Si)", "isotope": "17O", "quadrupole_coupling_size_MHz": 5.9, "highest_NQR_line_MHz": 1.77}, "O2": {"Vzz_1e21_V_per_m2": 9.43, "asymmetry": 0.12, "Vzz_axis": "at 15° to its shortest bond (to Si)", "isotope": "17O", "quadrupole_coupling_size_MHz": 5.84, "highest_NQR_line_MHz": 1.75}, "O3": {"Vzz_1e21_V_per_m2": 9.46, "asymmetry": 0.09, "Vzz_axis": "at 15° to its shortest bond (to Si)", "isotope": "17O", "quadrupole_coupling_size_MHz": 5.86, "highest_NQR_line_MHz": 1.75}, "O4": {"Vzz_1e21_V_per_m2": 9.73, "asymmetry": 0.04, "Vzz_axis": "towards a neighbouring Si", "isotope": "17O", "quadrupole_coupling_size_MHz": 6.02, "highest_NQR_line_MHz": 1.81}, "O5": {"Vzz_1e21_V_per_m2": 9.59, "asymmetry": 0.05, "Vzz_axis": "along b (towards a neighbouring Si)", "isotope": "17O", "quadrupole_coupling_size_MHz": 5.94, "highest_NQR_line_MHz": 1.78}, "O6": {"Vzz_1e21_V_per_m2": 9.12, "asymmetry": 0.19, "Vzz_axis": "at 19° to its shortest bond (to Si)", "isotope": "17O", "quadrupole_coupling_size_MHz": 5.64, "highest_NQR_line_MHz": 1.68}, "O7": {"Vzz_1e21_V_per_m2": 8.98, "asymmetry": 0.17, "Vzz_axis": "at 17° to its shortest bond (to Si)", "isotope": "17O", "quadrupole_coupling_size_MHz": 5.56, "highest_NQR_line_MHz": 1.66}, "O8": {"Vzz_1e21_V_per_m2": 9.43, "asymmetry": 0.13, "Vzz_axis": "at 16° to its shortest bond (to Si)", "isotope": "17O", "quadrupole_coupling_size_MHz": 5.84, "highest_NQR_line_MHz": 1.75}, "O9": {"Vzz_1e21_V_per_m2": 8.9, "asymmetry": 0.22, "Vzz_axis": "at 19° to its shortest bond (to Si)", "isotope": "17O", "quadrupole_coupling_size_MHz": 5.51, "highest_NQR_line_MHz": 1.64}, "O10": {"Vzz_1e21_V_per_m2": 9.32, "asymmetry": 0.18, "Vzz_axis": "at 16° to its shortest bond (to Si)", "isotope": "17O", "quadrupole_coupling_size_MHz": 5.77, "highest_NQR_line_MHz": 1.72}}}, "structure": {"cell": {"a": 16.459, "b": 20.191, "c": 5.041}, "sites": [["Si", "8l", 0.0927, 0.1204, 0.5584], ["Si", "8l", 0.0922, 0.2782, 0.5646], ["Si", "8l", 0.1857, 0.0756, 0.0547], ["Si", "8l", 0.1883, 0.3113, 0.066], ["O", "4e", 0.2106, 0, 0], ["O", "4h", 0, 0.0998, 0.5], ["O", "4h", 0, 0.2988, 0.5], ["O", "4k", 0.25, 0.25, 0.0344], ["O", "8l", 0.1037, 0.1994, 0.5276], ["O", "8l", 0.1135, 0.3008, 0.8631], ["O", "8l", 0.1136, 0.0984, 0.8575], ["O", "8l", 0.1535, 0.0836, 0.3556], ["O", "8l", 0.1536, 0.3152, 0.3643], ["O", "8l", 0.2348, 0.3796, 0.0033]], "relaxed_in": "r²SCAN", "starting_structure": "a calculated one from the Materials Project"}, "ground_state": {"method": "r²SCAN", "program": "dft", "energy_above_hull_meV_per_atom": 13, "magnetic_order": "none"}, "notes_on_the_results": {"notes": ["By Löwdin's projections, O1's p orbital along the axis of Vzz holds 1.59 electrons, and the two across it 1.82 each on average; O4's p orbital along the axis of Vzz holds 1.60 electrons, and the two across it 1.83 each on average; O5's p orbital along the axis of Vzz holds 1.60 electrons, and the two across it 1.82 each on average. These counts move charge from anions to cations, so they compare only between sites with like neighbours, and to about 0.03 electron. In our tests such counts followed large changes of a gradient, but not always those of about 10%.", "The remaining notes are on the crystal's structure and ground state.", "The crystal lies 13 meV per atom above another structure of this formula, a measured one (COD 9005017) in space group P3_221."]}, "run_times": {"this_property": ["r²SCAN single point with electric field gradients (48 atoms, 48 k-points): 14 s on 16 vCPUs (AMD EPYC).", "r²SCAN single point (48 atoms, 48 k-points): 30 s on 16 vCPUs (AMD EPYC).", "Together these used 12 vCPU-minutes."]}}